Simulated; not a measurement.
{"formula": "TiNb2S4", "space_group": "C2/m", "property": "magnetic moments under pressure", "method": {"name": "r²SCAN, from cells of slightly less and more volume with the shape and atoms relaxed, at 0 K", "program": "dft", "known_error": "In our tests of r²SCAN on three strongly magnetic metals, the net moment's fall with pressure was within 12% of the measured one in two of them, but three times too small in YFe₂, and in 29 crystals whose d ln m/d ln V was 1 or more, another meta-GGA found no magnetic order in half, and typically differed by a factor of two in the rest."}, "notes": ["The remaining notes are on the crystal's structure and ground state.", "Without a U, r²SCAN can turn an insulating sulfide or selenide with moments into a metal, as r²SCAN did GaV₄S₈ in our tests, though most such metals had no gap in HSE06 either.", "r²SCAN can give a metal moments that are too large, or that the real one lacks, and can choose the wrong order."], "values": {"log_moment_slope_with_log_volume": 0.65, "hydrostatic_bulk_modulus_GPa": 105}, "structure": {"cell": {"a": 13.316, "b": 3.376, "c": 6.053, "beta": 114.77}, "sites": [["Ti", "2a", 0, 0, 0], ["Nb", "4i", 0.259, 0, 0.3183], ["S", "4i", 0.1055, 0, 0.4435], ["S", "4i", 0.3635, 0, 0.0202]], "relaxed_in": "r²SCAN", "starting_structure": "a guess, made by putting other elements into a known structure and scaling its cell"}, "ground_state": {"method": "r²SCAN", "program": "dft", "energy_above_hull_meV_per_atom": 33, "magnetic_order": "ferromagnetic"}, "notes_on_the_results": {"notes": ["With 2% less and more volume (steps of 0.02 in ln V), and the shape and atoms relaxed, in the same magnetic order, the pressure changes by +2.21 and −1.98 GPa, which is a bulk modulus of 105 GPa. Each 1% of volume changes a by 0.40%, b by 0.31% and c by 0.34%, and the angles too.", "The integral of the spin density's size, which is 0.18 μB per atom, changes by −1.21% when squeezed and by +1.41% when stretched, so d ln m/d ln V is 0.65. The net moment changes by −0.001 and +0.001 μB per formula unit."]}, "run_times": {"this_property": ["r²SCAN relaxation in a fixed cell, 7 runs (7 atoms, 768 k-points, spin-polarised): from 14 s (3 steps) to 62 s (5 steps) on 16 vCPUs, summing to 4.5 min."]}}